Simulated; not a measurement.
{"formula": "ScHfZr4", "space_group": "Immm", "property": "Bader charges", "method": {"name": "r²SCAN, with Bader's analysis of the density", "program": "our DFT code", "known_error": "In our tests on over 100 crystals, our DFT code's and VASP's mean charges of an element differed by 0.01 e in the median, and by about 0.3 e at most, in perchlorates, where our DFT code's match a calculation with all the electrons."}, "notes": ["A Bader charge is not an oxidation state: in a salt it's usually smaller, and in an alloy it also counts how the atoms share the space.", "Our own script averages the atoms' charges, and gives any maximum of the density on a bond between two like atoms of a non-metal or metalloid to those atoms.", "Electrons between the atoms, as in an electride, count as an atom's unless the density has a maximum there.", "The values leave out spin–orbit coupling."], "values": {"mean_charges_e": {"Sc": 1.35, "Hf": 0.22, "Zr": -0.39}, "mean_basin_volumes_Å3": {"Sc": 12.6, "Hf": 22.7, "Zr": 25.2}}, "structure": {"cell": {"a": 4.997, "b": 6.308, "c": 8.651}, "sites": [["Sc", "2a", 0, 0, 0], ["Hf", "2d", 0.5, 0, 0.5], ["Zr", "8l", 0, 0.2494, 0.3336]], "relaxed_in": "r²SCAN", "starting_structure": "a calculated one from the Open Quantum Materials Database"}, "ground_state": {"method": "r²SCAN", "program": "our DFT code", "energy_above_hull_meV_per_atom": 0, "magnetic_order": "none"}, "run_times": {"this_property": ["Our DFT code, r²SCAN single point with Bader charges (6 atoms, 640 k-points): 22 s on 4 vCPUs (AMD EPYC)."]}}